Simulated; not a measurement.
{"formula": "CoTh6Cl15", "space_group": "Im-3m", "property": "refractive index and optical absorption", "method": {"name": "r²SCAN+rVV10 by independent particles, moved to HSE06's gap, without excitons, local fields, phonons or spin–orbit coupling", "program": "dft", "known_error": "In our tests on 54 crystals with direct gaps over 1.2 eV, it missed the refractive index measured below the gap by 3% on average, while Abbe numbers were about a quarter too high, and absorption near the edge was often only half the measured."}, "notes": ["The onsets share the error of HSE06's gap. In our tests on eight compounds of Cr, Fe, Co or Ni without moments, HSE06's gap was always wider than the measured one, by 0.5 to 2.3 eV, about as much as it lay above plain r²SCAN's.", "The remaining notes are on the crystal's structure and ground state.", "With spin–orbit coupling a gap in r²SCAN+rVV10 is usually too narrow, so it needn't be nearer the real one than the gap without."], "caution": "Some of these results are doubtful; see the notes after them.", "values": {"refractive_index_at_long_wavelengths": 2.26, "electronic_permittivity": 5.11, "refractive_index_at_589_nm": 2.15, "abbe_number": null, "onset_of_direct_absorption_at_1_per_μm_eV": 1.42, "onset_above_band_gap_eV": 0.0, "onset_of_direct_absorption_at_10_per_μm_eV": 1.63, "direct_absorption_at_589_nm_per_μm": 12, "efficiency_of_an_ideal_solar_cell_0.5_μm_thick_by_direct_absorption_percent": 32.9}, "structure": {"cell": {"a": 11.107}, "sites": [["Co", "2a", 0, 0, 0], ["Th", "12e", 0.2461, 0, 0], ["Cl", "6b", 0, 0.5, 0.5], ["Cl", "24h", 0, 0.2512, 0.2512]], "relaxed_in": "r²SCAN+rVV10", "starting_structure": "a calculated one from the Alexandria database"}, "ground_state": {"method": "r²SCAN+rVV10", "program": "dft", "energy_above_hull_meV_per_atom": 0, "magnetic_order": "none"}, "notes_on_the_results": {"notes": ["Every transition is moved up by 0.48 eV, which makes the least direct gap 1.42 eV, as in HSE06. That is also its band gap.", "The transition across r²SCAN+rVV10's least direct gap, at Γ, is weak: its Kane energy 2|p|²/m is 0.23 eV, as a mean over polarisations. Several states lie at each end, and the Kane energy is summed over those at one end. No transition at that point up to 3.0 eV higher has a mean Kane energy of 1 eV.", "Up to 8 eV, the mean ε₂, smoothed by 0.1 eV, has 6 peaks, of which the lowest in energy and the most prominent are 3.7 at 2.3 eV, 3.1 at 4.4 eV, 3.0 at 5.2 eV and 5.3 at 6.3 eV.", "Light of 589 nm lies above the direct gap, so the index there is the real part of a complex one, which we haven't tested and which can change fast with the wavelength. The index doesn't rise from 656 nm to 486, where it is 2.36 and 1.56, so it has no Abbe number.", "Sunlight (AM1.5G) offers 32.2 mA/cm² above the band gap of 1.42 eV, of which a film 500 nm thick on a mirror, with no reflection at its front, absorbs 31.9. With only the radiative loss of a perfect absorber with that gap, a film's efficiency would be 32.9%.", "Spin–orbit coupling, which is left out, narrows the least direct gap by 0.26 eV, and may move the onsets by as much.", "If this gap lies between the filled and the empty d levels of Co, HSE06 may overstate it, since in pyrite it sets such levels over 1 eV farther apart than GW does (Zhang and Jiang, 2021, Front. Chem. 9, 747972). The onsets would then be too high, and the index too low.", "The remaining notes are on the crystal's structure and ground state.", "At its size, the gap in r²SCAN+rVV10 is typically 20 to 40% too narrow, by our tests, and can be under half the real one."]}, "run_times": {"this_property": ["HSE06 single point with band energies (22 atoms, 3×3×3 k-mesh, bands at 3 k-points): 54 s on 16 vCPUs (Intel Xeon).", "HSE06 single point (22 atoms, 3×3×3 k-mesh): 45 s on 16 vCPUs (Intel Xeon).", "r²SCAN+rVV10 single point with independent-particle optics (22 atoms, 4×4×4 k-mesh, 293 bands, k·p interpolation between the k-points): 3.3 min on 4 vCPUs (Intel Xeon).", "r²SCAN+rVV10 single point with independent-particle optics (22 atoms, 4×4×4 k-mesh, 1 k-point for the optics, 113 empty bands): 96 s on 4 vCPUs (Intel Xeon).", "Together these used 46 vCPU-minutes."]}}